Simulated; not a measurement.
{"film": "Ir", "face": "Ir(111)", "precursor": "IrF6", "co_reactants": ["Zn(C2H5)2"], "about": "A calculated cycle of thermal atomic layer deposition (ALD), in growth on one face of the film itself, so it says nothing of nucleation on another material. Its values are calculated, and use a measurement only where they say so. The precursor and the process may never have been tried, and volatility wasn't calculated. * marks an adsorbed species, (g) a gas and (s) a solid. Formulas show which atoms are joined, and no multiple bonds.", "caveat": "In rev-vdW-DF2's tests of this slab with Cl, CO and an adatom, a finer k-mesh than the energies' moved an energy of adsorption by up to 0.02 eV (1.0%), a wider cell (where the site was the same) by 0.05 eV (2.3%), and more held layers by 0.06 eV (2.9%), where the percentages are of those energies' mean size.", "series": ["Thermal ALD on Ir(111) with Zn(C2H5)2, in which the metal's precursor changes", "Thermal ALD on Ir(111) from IrF6, in which the co-reactant changes", "Thermal ALD from IrF6 and Zn(C2H5)2, in which the film or its face changes"], "conditions": "IrF6 at 10 Pa for 2 s, then Zn(C2H5)2 at 100 Pa for 10 s, each followed by 5 s in vacuum.", "method": {"slab": "The slab was cut from the crystal at rev-vdW-DF2's lattice (a = 3.859 Å), and is 11.1 Å thick, with its lowest 67% of atoms held.", "dft": "Plane-wave PAW DFT in our DFT code. Each adsorbed fragment and each step was calculated alone on a slab about 11 to 14 Å wide. Learned potentials proposed poses and paths, and rev-vdW-DF2 gave the structures and the adsorbates' harmonic vibrations. r²SCAN+rVV10, optB88-vdW and RPBE are single points on those. optB88-vdW is close kin to rev-vdW-DF2, so their agreement shows little. RPBE has no dispersion, and can leave a molecule unbound on those structures, which acts as a false barrier to its landing, so its kinetics means little for bulky precursors.", "network": "The steps were listed by rule: the loss of each ligand, the scissions of small fragments, chosen transfers of H and of ligands, and the ways to volatile products. A step outside that list may be faster. A metal complex or silane that any of our cycles doses is taken only in the pose in which it lands, even where a step makes it on the face. Some have a form that is lower by 0.2 to about 2 eV, so such a step can be far too slow. No step here joins C* to C2*, which can matter. The co-reactant by itself runs on all this cycle's steps, which depend on the precursor's ligands, so its own deposit, and whether growth counts as self-limited, can differ greatly between cycles on one face.", "rates": "Harmonic transition-state theory, on the adsorbates' own modes less a saddle's lowest, with those under 50 cm⁻¹ raised to that, and ideal gases with their full entropy. There's no tunnelling, and equivalent paths count once. Diffusion and a molecule's landing in its adsorbed state are assumed to have no barrier. An atom joins or leaves a solid, with no barrier, as a bare adatom. On a flat face a lone one usually lies well above the solid, so the last ligand may leave more easily at a real step or island. A metal atom can also do so with one of the face's O, as at a kink, and in a further run with one halogen. Either can give etching, which may or may not be real. Where DFT's layers of a compound film's own elements, or of Al or Zn, gather into islands, atoms also pass straight between those and the solids, which can speed etching as well as growth, though a step's values are a lone adatom's. Other atoms first have to leave theirs.", "simulation": "Our own mean-field rate equations, with 15 sites a nm² and nothing fitted to measurements, ran from the clean face for up to 100 cycles. Residues can go on building up for thousands, so even a growth that isn't marked as still changing may later fall, or stop. By-products never return, one with a metal, Si or B but no C or H leaves no faster than its vapour pressure in that functional allows (where it isn't also a reactant, and the calculated solids and 100 Pa of O2 can make it up; RPBE's is often many powers of ten above the others', and can give false etching), and the face keeps its structure. In a cycle, residues stay on top and block the face, and a solid that their chemical potentials favour is only noted. The precursor was also run by itself, on the steps that all its cycles on this face share, and once more with its metal's carbides, nitrides, oxides and phosphides free to grow and one atomic layer of the film within reach. Any carbon of its own can also become graphite, with no barrier, in a third such run, and in no other. In those three its own O, and its N except on a nitride, are crowded as its other fragments are. No other solid has a surface of its own, so the model can miss the growth of an oxide that ends a real window. The cycles ended sooner only where they repeated exactly, or were very slow to integrate. Any others are marked as still changing if their deposit varied by over 5% plus 0.005 atoms a nm² in the last 30, unless they swing. A swing's mean can depend on the time steps. Bare foreign adatoms that are under 1e-20 a site name no solid, unless the face also holds islands of them, or bare carbon chains.", "crowding": "A fragment's binding weakens as in DFT's layers of it, or of one with the same two or more atoms other than H, and steeply beyond the densest, which a small cell can make too sharp for a large ligand. Any other, and NH3, is raised by the layer's spreading pressure times its van der Waals footprint, and if it's volatile by at most its binding. Any attraction in DFT's layers is left out, unless single atoms gather into islands. A gas with a calculated vapour pressure counts as volatile above 1e-4 Pa, a sharp switch that can itself start or stop the growth. Only this cycle's own layers lend their curves, so another cycle on this face may crowd the same fragment differently. A molecule that may lie on top of the layer takes almost no room, so one that evaporates slowly can pile up past a layer. A metal complex's saddle is raised as its reactants are, and any other by the mean of its two sides. There are no hydrogen bonds between unlike species, so NH3 and H2O are hindered too much. In 5678 of our rev-vdW-DF2 calculations of a fragment or a saddle in a layer of another, made after this rule was chosen, the mean rise was 0.52 eV, and 0.80 eV by this rule, whose mean error was 0.50 eV (77% of the rises' mean size). 40% of those layers were of O, CO, Cl or F, and 75% on pure metals. A full layer can jam, since a step's products need their whole size in it, which can give a false lack of growth. Growth can be very sensitive to those sizes: making one residue 7% smaller cut one cycle's a hundredfold, and giving fragments that differ only in H their own sizes, in place of one, moved some onsets by over 200 K, in several functionals alike. The model also assumes that H crowds only H, that bare metal atoms crowd only each other, that a co-reactant's own O, N, halogen, Si, B, Al or Zn species crowd only each other (but for O beside a halide or oxide precursor), and that all the rest crowd each other. In DFT's layers those groups do crowd each other. The assumption stands in for a real layer's defects and for reactions on top of it, so the groups' amounts can add up to more than a real face holds. One further run has a single group."}, "checks_against_measurements": ["This model missed our pass mark against published processes (70% of each outcome right, and temperatures within 50 K, better than guessing their median and 75% in order). So did an earlier version, whose cases guided its changes. It ran at its own doses, on flat faces, and is fitted to no case, but wasn't built blind to any. Growth counted, self-limited or not, at any temperature that the paper tried, unless one foreign solid stayed favoured. The figures are rev-vdW-DF2's. Its new cases are too few for a pass. Of 6 processes that grew the metal, it grew it in 3, but all of those are just old cases with one more dose. In 6 that grew an oxide or a nitride, it grew no metal, but nothing else either. For 7 precursors, its temperatures of decomposition were a mean 219 K from the published ones (42% of the absolute temperature; +162 K with its sign), or 120 K (23%; +40 K) if their carbon can become graphite, against 85 K for guessing their median. Many of the published ones are only upper bounds, and one is disputed. On the old cases, which are no test of the changes, it grew the metal in 19 of the 24 that did (RPBE in 4, and rev-vdW-DF2 in 2 if every adsorbate crowds every other), and wrongly in 3 of the 11 that didn't. It was off by 78 K (16%; +58 K) in 18 lowest reported temperatures of growth, against 47 K for guessing, and by 267 K (50%; +255 K) in 8 of decomposition, or 126 K (24%; +37 K) with graphite, against 86 K. Temperatures outside 50 to 650 °C count as those ends, and without graphite 9 of the 15 precursors didn't decompose below 650 °C. Most of the processes that grew the metal burn the ligands of Ru, Rh or Ir, and none confirms the model's growth from a chloride, or of a silicide or an aluminide.", "Against the tabulated enthalpies of 26 whole reactions of 12 precursors (halides, carbonyls and RuO₄), for each molecule of precursor, the mean absolute error was 1.57 eV (47% of the mean size) in rev-vdW-DF2, 1.59 (47%) in r²SCAN+rVV10, 1.94 (57%) in optB88-vdW and 1.76 (52%) in RPBE. Every one was too far uphill in every method, so the methods' spread doesn't show this error. VASP repeated three of them in all but RPBE, and was a further 0.05 to 0.36 eV uphill (2% to 13% of the error). In rev-vdW-DF2, 93 differences between them of over 0.3 eV (5.1 on average) were 15% off, and 95% had the right sign. So rev-vdW-DF2 missed our pass mark (0.5 eV and 15%). For 3 that burn two precursors' ligands, the mean absolute error was 5.53 eV (8.9% of the mean size) in rev-vdW-DF2, 4.46 (7.1%) in r²SCAN+rVV10, 5.67 (9.1%) in optB88-vdW and 4.88 (7.8%) in RPBE. So rev-vdW-DF2 missed our pass mark (the same).", "Against 15 barriers of small molecules on Ru, Rh, Ir and NiAl, derived from measurements (three are those of functionals that match molecular beams, one of them RPBE), the mean absolute error was 0.41 eV (46% of the mean size) in rev-vdW-DF2, 0.50 (55%) in r²SCAN+rVV10, 0.35 (39%) in optB88-vdW and 0.16 (18%) in RPBE. On average rev-vdW-DF2 put the 7 from the gas 0.56 eV (77%) too low, the 5 splittings on the surface 0.29 eV (31%) too low and the 3 recombinations 0.28 eV (22%) too high. In rev-vdW-DF2, 29 differences between them of over 0.2 eV (0.87 on average) were 58% off, and 86% had the right sign. So rev-vdW-DF2 missed our pass mark (0.2 eV and 25%, with differences under 50% off and 85% right in sign). RPBE met it. Trends between faces are barely tested. No measured case had a halogen, a precursor or a large ligand, or was on Mo or a silicide.", "Against 9 binding energies of H, O and small molecules on Ru, Rh and Ir, derived from measurements, the mean absolute error was 0.33 eV (29% of the mean size) in rev-vdW-DF2, 0.49 (43%) in r²SCAN+rVV10, 0.33 (29%) in optB88-vdW and 0.29 (25%) in RPBE. In rev-vdW-DF2, all of them were too strong. RPBE's error is mostly that of NH₃ and two alkanes, which it binds too weakly or not at all. In rev-vdW-DF2, 7 differences between them of over 0.2 eV (0.61 on average) were 25% off, and 100% had the right sign. So rev-vdW-DF2 missed our pass mark (0.2 eV and 25%, with differences under 50% off and 85% right in sign). Trends between faces are barely tested. No measured case had a halogen, a precursor or a large ligand, or was on Mo or a compound."], "this_network": {"fragments": 37, "steps": {"with a saddle": 46, "with no saddle on their lowest proposed path": 2, "with an estimated top": 6, "dropped, since a fragment of theirs falls apart by itself": 3}, "layers": 9}, "how_steps_are_given": "Each functional's list is the reaction energy and the barrier (electronic, in eV), and log10 of the rate constant per second at 200, 300 and 400 °C. All are for the bare face, and count from reactants that lie apart, so crowding changes them. A rate is the constant times each reactant's coverage, and a landing's is for one site at its dose's pressure. The bonds and the prefactor are rev-vdW-DF2's, and the prefactor goes with the electronic barrier at 300 °C. The lists of fastest steps rank only scissions, chosen transfers and desorption, and not additions or most other reverse steps, which may be faster.", "cycle": {"simulation": "rev-vdW-DF2's at 575 °C", "outcome": "self-limited growth, with solid C favoured", "its last cycle's balance for each Ir atom, to two figures, without traces but with side reactions, which an endless supply of gas can make huge": "27 IrF6(g) + 3.9e+07 Zn(C2H5)2(g) → Ir(s) + 10 IrF5(g) + 16 IrF4(g) + 3.2 Zn(C2H5)F(g) + 1.3 ZnF2(g) + 3.9e+07 Zn(g) + 3.9e+07 C2H4(g) + 8.8e+06 C2H6(g) + 3e+07 C2H2(g) + 6e+07 H2(g) + 52 CH3(g) + 1000 CH4(g) + 42 HF(g) + 0.48 F(g)", "doubt": "For its gases to leave at 575 °C, the model's crowding has to weaken their binding: F's by at least 1.0 eV. On a real face they may stay, or react in another way.", "route": "One closed route along that cycle's net flows, for one unit of Ir. Others run beside it, so its net reaction needn't be the balance.", "net": {"reaction": "IrF6(g) + Zn(C2H5)2(g) → Ir(s) + Zn(g) + 2 C2H2(g) + 6 HF(g)", "electronic energy, and free energy at 200, 300 and 400 °C with each gas at 1 bar, in eV": {"rev-vdW-DF2": [0.37, -4.59, -5.55, -6.51], "r²SCAN+rVV10": [1.37, -3.6, -4.55, -5.52], "optB88-vdW": [0.61, -4.35, -5.31, -6.27], "RPBE": [0.07, -4.9, -5.86, -6.82]}, "agreement": "The functionals agree on the sign at 300 °C, where they differ by up to 1.31 eV, or 25% of its mean size.", "by_other_methods": {"about": "Enthalpy at 298 K, partly from measurement. The gases and the solid's free atoms are in each method, in Gaussians, with rev-vdW-DF2's vibrations. The atoms condense by their elements' measured enthalpies of sublimation (CRC Handbook, 2000), and a compound forms from its elements in rev-vdW-DF2. It has no spin–orbit coupling, whose lowering of a heavy atom would put deposition further downhill. No rate or simulation uses it. Against the tabulated enthalpies of 12 reductions of gaseous halides and oxides by H₂, the mean absolute error was 0.46 eV (20% of the mean size) in ωB97M-V, 0.55 (23%) in ωB97M(2) and 0.35 (15%) in CCSD(T). So ωB97M-V missed our pass mark (0.5 eV and 15%). On the 26 reactions by which the slabs' methods were checked, the mean absolute error was 0.72 eV (21% of the mean size) in ωB97M-V, 0.85 (25%) in ωB97M(2) and 0.32 (9.4%) in CCSD(T). On the 3 that burn ligands, the mean absolute error was 1.68 eV (2.7% of the mean size) in ωB97M-V, 1.68 (2.7%) in ωB97M(2) and 0.32 (2.1%) in CCSD(T) (on the 1 that gave a value). No scored case had Rh or Ir.", "enthalpy_at_25_°C_eV": {"CCSD(T)": -2.04, "ωB97M-V": -1.6, "ωB97M(2)": -1.17}}}, "doses": [{"dose": "IrF6", "sum": "IrF6(g) → Ir(s) + 6 F*", "steps": [{"step": "IrF6(g) → IrF6*", "rev-vdW-DF2": [-2.34, 0.0, 3.7, 3.6, 3.6], "r²SCAN+rVV10": [-2.91, 0.0, 3.7, 3.6, 3.6], "optB88-vdW": [-2.52, 0.0, 3.7, 3.6, 3.6], "RPBE": [-1.21, 0.0, 3.7, 3.6, 3.6]}, {"step": "IrF6* → IrF5* + F*", "rev-vdW-DF2": [-0.72, 10.6, 10.9, 11.2], "r²SCAN+rVV10": [-0.82, 0.16, 10.8, 11.1, 11.3], "optB88-vdW": [-0.66, 0.18, 10.5, 10.8, 11.1], "RPBE": [-0.29, 0.47, 7.4, 8.3, 8.9], "bonds_at_the_saddle": "Ir–F 2.58 Å", "log10_prefactor": 12.4}, {"step": "IrF5* → IrF4* + F*", "note": "In DFT further bonds parted beyond its top.", "rev-vdW-DF2": [-0.33, 0.43, 8.4, 9.2, 9.8], "r²SCAN+rVV10": [-0.21, 0.5, 7.7, 8.6, 9.3], "optB88-vdW": [-0.36, 0.43, 8.4, 9.2, 9.8], "RPBE": [-0.42, 0.43, 8.4, 9.2, 9.8], "bonds_at_the_saddle": "Ir–F 2.54 Å", "log10_prefactor": 13.0}, {"step": "IrF4* → IrF3* + F*", "rev-vdW-DF2": [-0.56, 0.3, 9.2, 9.8, 10.1], "r²SCAN+rVV10": [-0.58, 0.27, 9.5, 10.0, 10.4], "optB88-vdW": [-0.51, 0.33, 8.9, 9.5, 9.9], "RPBE": [-0.63, 0.32, 8.9, 9.5, 9.9], "bonds_at_the_saddle": "Ir–F 2.14 Å", "log10_prefactor": 12.4}, {"step": "IrF3* → IrF2* + F*", "rev-vdW-DF2": [0.24, 0.56, 7.6, 8.6, 9.3], "r²SCAN+rVV10": [0.44, 0.71, 5.9, 7.2, 8.2], "optB88-vdW": [0.26, 0.57, 7.5, 8.5, 9.3], "RPBE": [0.02, 0.43, 9.0, 9.8, 10.3], "bonds_at_the_saddle": "Ir–F 2.69 Å", "log10_prefactor": 13.5}, {"step": "IrF2* → IrF* + F*", "rev-vdW-DF2": [-0.33, 0.14, 10.7, 10.9, 11.1], "r²SCAN+rVV10": [-0.38, 0.14, 10.7, 11.0, 11.2], "optB88-vdW": [-0.32, 0.13, 10.8, 11.0, 11.2], "RPBE": [-0.25, 0.22, 9.9, 10.3, 10.6], "bonds_at_the_saddle": "Ir–F 2.04 Å", "log10_prefactor": 12.2}, {"step": "IrF* → Ir* + F*", "rev-vdW-DF2": [1.38, 1.38, -1.9, 0.6, 2.4], "r²SCAN+rVV10": [1.44, 1.44, -2.5, 0.1, 2.0], "optB88-vdW": [1.34, 1.34, -1.3, 1.3, 2.9], "RPBE": [1.51, 1.51, -3.3, -0.6, 1.4], "bonds_at_the_saddle": "Ir–F 2.14 Å", "log10_prefactor": 12.8}, {"step": "Ir* → Ir(s)", "reaction_energy_eV": {"rev-vdW-DF2": -1.83, "r²SCAN+rVV10": -1.93, "optB88-vdW": -1.73, "RPBE": -1.72}}]}, {"dose": "Zn(C2H5)2", "sum": "Zn(C2H5)2(g) + 6 F* → Zn(g) + 2 C2H2(g) + 6 HF(g)", "steps": [{"step": "Zn(C2H5)2(g) → Zn(C2H5)2*", "rev-vdW-DF2": [-1.87, 0.0, 4.9, 4.8, 4.8], "r²SCAN+rVV10": [-2.52, 0.0, 4.9, 4.8, 4.8], "optB88-vdW": [-1.81, 0.0, 4.9, 4.8, 4.8], "RPBE": [-0.04, 0.0, -0.4, -0.4, -0.4]}, {"step": "Zn(C2H5)2* → Zn(C2H5)* + C2H5*, with no saddle by assumption", "note": "Many starts of Zn(C2H5)2* fell apart as they relaxed on the learned potential PET-MAD, so the simulation lets it split and rejoin with no saddle, beside any path that has one. DFT didn't test that.", "reaction_energy_eV": {"rev-vdW-DF2": -0.72, "r²SCAN+rVV10": -0.47, "optB88-vdW": -0.82, "RPBE": -1.34}}, {"step": "Zn(C2H5)* → Zn* + C2H5*", "note": "Its lowest proposed path had no saddle. Any further barrier is the height of a pose on that path over the lowest one.", "rev-vdW-DF2": [-0.23, 9.4, 9.7, 9.9], "r²SCAN+rVV10": [-0.25, 0.11, 10.1, 10.2, 10.3], "optB88-vdW": [-0.2, 0.21, 9.0, 9.4, 9.6], "RPBE": [0.22, 0.65, 4.3, 5.4, 6.2], "log10_prefactor": 11.2}, {"step": "C2H5* → CH3CH* + H*", "times": "2", "rev-vdW-DF2": [-0.16, 0.33, 10.2, 10.6, 10.9], "r²SCAN+rVV10": [-0.24, 0.26, 11.0, 11.3, 11.5], "optB88-vdW": [-0.07, 0.44, 9.0, 9.6, 10.1], "RPBE": [-0.01, 0.45, 8.9, 9.6, 10.0], "bonds_at_the_saddle": "C–H 1.48 Å", "log10_prefactor": 13.5}, {"step": "CH3CH* → CH2CH* + H*", "times": "2", "rev-vdW-DF2": [-0.32, 0.33, 10.2, 10.7, 11.0], "r²SCAN+rVV10": [-0.38, 0.29, 10.7, 11.1, 11.4], "optB88-vdW": [-0.26, 0.43, 9.2, 9.8, 10.3], "RPBE": [0.46, 8.9, 9.6, 10.1], "bonds_at_the_saddle": "C–H 1.50 Å", "log10_prefactor": 13.6}, {"step": "CH2CH* → C2H2* + H*", "times": "2", "rev-vdW-DF2": [-0.35, 0.32, 10.6, 11.1, 11.4], "r²SCAN+rVV10": [-0.48, 0.21, 11.8, 12.0, 12.2], "optB88-vdW": [-0.29, 0.42, 9.5, 10.2, 10.6], "RPBE": [-0.29, 0.38, 10.0, 10.5, 10.9], "bonds_at_the_saddle": "C–H 1.37 Å", "log10_prefactor": 13.8}, {"step": "C2H2* → C2H2(g)", "times": "2", "rev-vdW-DF2": [3.06, 3.06, -14.7, -9.2, -5.3], "r²SCAN+rVV10": [3.38, 3.38, -18.1, -12.0, -7.7], "optB88-vdW": [2.89, 2.89, -13.0, -7.7, -4.0], "RPBE": [2.31, 2.31, -6.8, -2.6, 0.3], "log10_prefactor": 17.7}, {"step": "F* + H* → HF*", "times": "6", "rev-vdW-DF2": [0.08, 0.58, 7.2, 8.2, 8.9], "r²SCAN+rVV10": [0.24, 0.68, 6.2, 7.3, 8.1], "optB88-vdW": [0.11, 0.63, 6.7, 7.8, 8.5], "RPBE": [-0.15, 0.62, 6.9, 7.9, 8.6], "bonds_at_the_saddle": "F–H 1.31 Å", "log10_prefactor": 13.3}, {"step": "HF* → HF(g)", "times": "6", "rev-vdW-DF2": [11.9, 12.1, 12.2], "r²SCAN+rVV10": [0.22, 0.22, 11.3, 11.6, 11.7], "optB88-vdW": [0.19, 0.19, 11.7, 11.9, 12.0], "RPBE": [0.03, 0.03, 13.0, 13.1, 13.1], "log10_prefactor": 13.5}, {"step": "Zn* → Zn(g)", "rev-vdW-DF2": [1.74, 1.74, -4.1, -1.0, 1.2], "r²SCAN+rVV10": [2.25, 2.25, -9.6, -5.5, -2.6], "optB88-vdW": [1.68, 1.68, -3.4, -0.4, 1.7], "RPBE": [1.26, 1.26, 0.9, 3.2, 4.8], "log10_prefactor": 14.3}]}]}, "competing_reactions": {"fastest_steps_of_each_reactant_and_ligand": {"IrF6*": [{"step": "IrF6* + Zn* → IrF5* + ZnF*", "rev-vdW-DF2": [-1.47, 0.0, 12.1, 12.1, 12.1], "r²SCAN+rVV10": [-1.61, 0.0, 12.2, 12.1, 12.1], "optB88-vdW": [-1.41, 0.0, 12.3, 12.2, 12.2], "RPBE": [-1.28, 0.31, 8.7, 9.3, 9.7], "bonds_at_the_saddle": "Ir–F 2.21 Å, F–Zn 2.90 Å", "log10_prefactor": 12.1}, {"step": "IrF6* → IrF5* + F*", "values": "as above"}, {"step": "IrF6* + Zn(C2H5)2* → IrF5* + Zn(C2H5)F* + C2H5*", "note": "Its top isn't a converged saddle, but is held where a learned potential's was. No minimum was found for Zn(C2H5)2F*, whose pieces stand for it.", "rev-vdW-DF2": [-1.64, 6.8, 7.8, 8.5], "r²SCAN+rVV10": [-1.56, 0.45, 7.9, 8.8, 9.3], "optB88-vdW": [-1.69, 0.53, 7.0, 8.0, 8.7], "RPBE": [-1.68, 0.99, 2.1, 4.0, 5.3], "log10_prefactor": 12.7}, {"step": "IrF6* → IrF6(g)", "rev-vdW-DF2": [2.34, 2.34, -8.3, -4.1, -1.2], "r²SCAN+rVV10": [2.91, 2.91, -14.4, -9.1, -5.5], "optB88-vdW": [2.52, 2.52, -10.2, -5.7, -2.6], "RPBE": [1.21, 1.21, 3.7, 5.8, 7.3], "log10_prefactor": 16.5}], "Zn(C2H5)2*": [{"step": "Zn(C2H5)2* → Zn(C2H5)* + C2H5*", "note": "In DFT further bonds parted beyond its top.", "rev-vdW-DF2": [-0.72, 0.03, 12.2, 12.2, 12.3], "r²SCAN+rVV10": [-0.47, 0.11, 11.4, 11.6, 11.7], "optB88-vdW": [-0.82, 0.01, 12.4, 12.4, 12.4], "RPBE": [-1.34, 0.03, 12.2, 12.3, 12.3], "bonds_at_the_saddle": "Zn–C 2.75 Å", "log10_prefactor": 12.5}, {"step": "IrF6* + Zn(C2H5)2* → IrF5* + Zn(C2H5)F* + C2H5*", "values": "as above"}, {"step": "Zn(C2H5)2* → Zn(C2H5)2(g)", "rev-vdW-DF2": [1.87, 1.87, -1.2, 2.2, 4.6], "r²SCAN+rVV10": [2.52, 2.52, -8.1, -3.5, -0.3], "optB88-vdW": [1.81, 1.81, -0.5, 2.8, 5.1], "RPBE": [0.04, 0.04, 13.0, 13.1, 13.1], "log10_prefactor": 18.7}], "C2H5*": [{"step": "C2H5* → CH3CH* + H*", "values": "as above"}, {"step": "C2H5* → C2H4* + H*", "rev-vdW-DF2": [-0.31, 0.41, 9.2, 9.8, 10.2], "r²SCAN+rVV10": [-0.38, 0.36, 9.7, 10.2, 10.6], "optB88-vdW": [-0.25, 0.52, 8.0, 8.8, 9.4], "RPBE": [-0.13, 0.57, 7.4, 8.3, 8.9], "bonds_at_the_saddle": "C–H 1.51 Å", "log10_prefactor": 13.4}, {"step": "C2H5* → CH2* + CH3*", "rev-vdW-DF2": [0.11, 1.4, -1.2, 1.3, 3.1], "r²SCAN+rVV10": [0.05, 1.41, -1.3, 1.2, 3.0], "optB88-vdW": [0.16, 1.5, -2.3, 0.5, 2.4], "RPBE": [0.23, 1.57, -3.0, -0.1, 1.9], "bonds_at_the_saddle": "C–C 1.88 Å", "log10_prefactor": 13.6}]}, "the_precursor_alone": {"about": "One dose and purge of the precursor on the clean face at 400 °C, in rev-vdW-DF2's simulation.", "gases_given_off_less_taken_up_per_nm2": {"IrF6(g)": -7.8, "IrF4(g)": 7.7, "IrF5(g)": 0.0058}, "left_on_each_nm2": {"F*": 16}, "one_of_its_routes": "IrF6(g) → IrF4(g) + 2 F*", "steps": [{"step": "IrF6(g) → IrF6*", "values": "as above"}, {"step": "IrF6* → IrF5* + F*", "values": "as above"}, {"step": "IrF5* → IrF4* + F*", "values": "as above"}, {"step": "IrF4* → IrF4(g)", "rev-vdW-DF2": [2.69, 2.69, -10.9, -6.0, -2.7], "r²SCAN+rVV10": [2.98, 2.98, -13.9, -8.6, -4.8], "optB88-vdW": [2.75, 2.75, -11.5, -6.6, -3.1], "RPBE": [1.31, 1.31, 3.8, 6.1, 7.7], "log10_prefactor": 17.6}]}, "by_thermodynamics": {"about": "Each reactant's most favourable overall reaction by itself or with the film, whatever its rate, among the calculated solids and this network's gases, by rev-vdW-DF2's free energy at 300 °C.", "IrF6": "none", "Zn(C2H5)2": {"reaction": "2/11 Ir(s) + Zn(C2H5)2(g) → 1/11 Ir2Zn11(s) + 3/2 C(s) + 5/2 CH4(g)", "electronic energy, and free energy at 200, 300 and 400 °C with each gas at 1 bar, in eV": {"rev-vdW-DF2": [-2.48, -3.25, -3.39, -3.53], "r²SCAN+rVV10": [-2.74, -3.51, -3.65, -3.79], "optB88-vdW": [-2.48, -3.25, -3.39, -3.52], "RPBE": [-2.07, -2.83, -2.97, -3.11]}, "agreement": "The functionals agree on the sign at 300 °C, where they differ by up to 0.68 eV, or 20% of its mean size."}}, "decomposition_in_the_gas": {"method": "Single points in Gaussian bases in our DFT code, on PBE0-D3(BJ) structures, for the single steps that a search with the learned potential OrbMol-v2 found likeliest. Saddles have transition-state theory's rates, and bonds that break without one a ceiling, from rejoining at every collision. The rates are for 10 Pa of the vapour in 100 Pa of N2, and are forward ones alone, so less is lost where the products rejoin. Surfaces, chains and routes of several steps aren't counted, and can be far faster. Against 5 measured rates of silanes' and aluminium alkyls' eliminations at high pressure, the rates were off by a mean factor of 18.1 in ωB97M-V, 19.8 in PBE0-D3(BJ) and 86.0 in r²SCAN-D4. As free-energy barriers, in ωB97M-V, 8 differences between them of over 0.2 eV (0.68 on average) were 29% off, and 100% had the right sign. So ωB97M-V missed our pass mark (tenfold, with differences under 50% off and 85% right in sign). No transition metal's rate was checked, nor the slowing at low pressure. These rates aren't in the simulation.", "IrF6": {"fastest_at_400_°C": "IrF6 → IrF5 + F", "log10 of a ceiling on the calculated channels' forward rate per second at 200, 300 and 400 °C": {"ωB97M-V": [-12.5, -7.4, -4.0], "PBE0-D3(BJ)": [-14.9, -9.2, -5.4], "r²SCAN-D4": [-21.1, -14.2, -9.4], "ωB97M(2)": [-13.8, -8.3, -4.7], "CCSD(T)": [-13.4, -8.0, -4.5]}}, "Zn(C2H5)2": {"fastest_at_400_°C": "Zn(C2H5)2 → Zn(C2H5) + C2H5", "doubts": ["The total lacks Zn(C2H5)2 → Zn(CH3CH) + C2H6, which has no rate but may be faster."], "log10 of a ceiling on the calculated channels' forward rate per second at 200, 300 and 400 °C": {"ωB97M-V": [-8.5, -4.7, -1.7], "PBE0-D3(BJ)": [-8.0, -4.0, -0.7], "r²SCAN-D4": [-6.4, -2.9, 0.0], "ωB97M(2)": [-8.7, -5.0, -2.1], "CCSD(T)": [-8.4, -4.7, -2.1]}}}}, "simulated_growth": {"about": "Simulated every 25 °C. Growth is the metal's atoms a nm² in the last cycle, and counts from 0.15. It's unlimited, as in chemical vapour deposition, if it's over 30 or if a dose of the precursor by itself still deposits over a quarter as much after 200 to 1,900 s of it, on the shared steps, which lack any traps or routes that this cycle's add. That deposit may then still be changing, by tenfold or more. What one reactant deposits otherwise is named at about that share, and etching is a net loss of the metal. Such rates assume an endless supply of gas. Self-limited growth needn't be saturated, since the cycle may clear the residues that stop a reactant by itself. A window is where growth is self-limited, the metal's share of the deposit is within 9 at.% of the film's, the precursor doesn't go on depositing with its residues, and no foreign solid is named. One is named only if it's favoured at the end of every dose (in unlimited growth, of the precursor's), among the elements and the incomplete set of compounds, nearly all binary, that were calculated. The face also has to hold over one atom a nm² of each of its foreign elements, even if only in whole ligands, so a solid may be favoured within a window too. Of several, the one that gains most for each of its atoms is named, though another may be more stable. Where the cycles swing, and no solid passes that test in all of them, one that passes it in over half of them is named. Wherever growth passed those tests as self-limited, up to five cycles were also run with the precursor's dose 100 times as long, and likewise with that of any co-reactant with Al or Zn. The precursor's part of a deposit is its metal, and that co-reactant's is all the rest. Unless that part was then under 4.5 atoms a nm², or under 7.5 times the usual growth, whole runs followed with the dose 10 and 100 times as long, and one that swings gives its mean. A rise from one length to the next is steep if each usual dose's length adds over 0.15 atoms a nm², and over a quarter of the usual growth. Growth doesn't count as self-limited where that part passes 45 atoms a nm² (80 for the precursor on a metal, with a co-reactant of Si or B, or with one of Al or Zn where the precursor alone deposits under 0.15) with or after a steep rise, even if it then levels off. Where the hundredfold dose gave under 45, but over 13.5 and over 22.5 times the usual growth, a dose 1,000 times as long was run too, which counts only if its own rise is steep. All those runs start from the clean face, which a longer dose can poison sooner, so a rise can be missed. The amounts are given up to 400 °C, and not for the further runs. All four functionals put every checked deposition from a halide, a carbonyl or RuO4 too far uphill, by about half of its enthalpy's mean size, so a lack of growth, or etching, may be false even where they agree.", "doubt": "Zn or ZnF2 leaves as fast as its vapour pressure in the model allows at 275 to 350 °C in rev-vdW-DF2; 200 and 425 to 650 °C in r²SCAN+rVV10; 300 to 350 °C in optB88-vdW. That rate is an upper bound, and the pressure can be several powers of ten off, so any etching, onset or end of growth there is unsure. Up to 400 °C the film is etched as IrF4 in only some functionals (375 to 400 °C in RPBE), so that may be their error.", "rev-vdW-DF2": {"outcomes": {"50 to 550 °C": "no growth of Ir, with solid C favoured", "575 to 650 °C": "self-limited growth, with solid C favoured"}, "°C": [100, 150, 200, 250, 300, 350, 400], "Ir in a cycle": [0, 0, 0, 0, 0, 0.012, 0], "Ir from the precursor alone": [0, 0, 0, 0, 0, 0, 0], "where_the_layer_swings_from_cycle_to_cycle_so_that_the_last_ones'_mean_is_given": "275 °C", "at_400_°C_where_the_cycles_give_no_growth": {"left_on_each_nm2": {"C*": 3.1, "CH*": 1.3, "C2*": 0.88, "CHC*": 0.28}, "most_limiting_step": "IrF* → Ir* + F*, in the dose and purge of IrF6. Its barrier on the bare face is 1.38 eV. Made ten times faster both ways, it raises the growth a few cycles later from 0.00096 to 0.0094, the most of 44 tried that pile up no residue. Over the last 20 of 200 more cycles the mean growth is 0.0094 with that haste, and 0.00096 without. It makes a bare adatom, which real growth may not need."}}, "r²SCAN+rVV10": {"outcomes": {"50 to 75 °C": "no growth of Ir, with solid C favoured", "100 to 425 °C": "no growth of Ir, with solid C favoured; the co-reactant by itself, from the clean face, goes on depositing its own metal", "450 to 500 °C": "the cycles deposit an excess of the co-reactant's metal, with solid C favoured; the co-reactant by itself, from the clean face, goes on depositing its own metal", "525 to 625 °C": "the cycles deposit an excess of the co-reactant's metal, off the film's composition, with solid C favoured; the co-reactant by itself, from the clean face, goes on depositing its own metal", "650 °C": "growth, with solid C favoured; the deposit rises steeply with a longer dose of Zn(C2H5)2, to several layers"}, "°C": [100, 150, 200, 250, 300, 350, 400], "Ir in a cycle": [0, 0, 0, 0, 0, 0, 0], "Zn in a cycle": [0, 0, -0.049, 0, 0, 0, 0], "Ir from the precursor alone": [0, 0, 0, 0, 0, 0, 0], "atoms from Zn(C2H5)2 alone, in one dose after a long exposure of the clean face": [0.99, 20, 210, 1800, 12000, 59000, 240000], "still_changing_in_the_last_cycle": "50 °C", "where_the_layer_swings_from_cycle_to_cycle_so_that_the_last_ones'_mean_is_given": "450 and 525 °C", "at_400_°C_where_the_cycles_give_no_growth": {"left_on_each_nm2": {"Zn*": 13, "F*": 7.9, "ZnF2*": 4.8, "C2*": 4.3}}}, "optB88-vdW": {"outcomes": {"50 °C": "no growth of Ir, with solid ZnF2 favoured", "75 to 500 °C": "no growth of Ir, with solid C favoured", "525 to 625 °C": "self-limited growth, with solid C favoured", "650 °C": "etching, with solid C favoured"}, "°C": [100, 150, 200, 250, 300, 350, 400], "Ir in a cycle": [0, 0, 0, 0, 0, 0, 0], "Ir from the precursor alone": [0, 0, 0, 0, 0, 0, 0], "where_the_layer_swings_from_cycle_to_cycle_so_that_the_last_ones'_mean_is_given": "275 to 325 °C", "at_400_°C_where_the_cycles_give_no_growth": {"left_on_each_nm2": {"C*": 3.8, "CH*": 0.51, "C2*": 0.46, "CHC*": 0.14}, "most_limiting_step": "IrF* → Ir* + F*, in the dose and purge of IrF6. Its barrier on the bare face is 1.34 eV. Made ten times faster both ways, it raises the growth a few cycles later from 0.0023 to 0.022, the most of 43 tried that pile up no residue. Over the last 20 of 200 more cycles the mean growth is 0.022 with that haste, and 0.0023 without. It makes a bare adatom, which real growth may not need."}}, "RPBE": {"outcomes": {"50 to 350 °C": "no growth of Ir, with solid C favoured", "375 to 650 °C": "etching, with solid C favoured"}, "°C": [100, 150, 200, 250, 300, 350, 400], "Ir in a cycle": [0, 0, 0, 0, 0, -0.065, -1.1], "Ir from the precursor alone": [0, 0, 0, 0, 0, -0.47, -4.4], "at_350_°C_where_the_cycles_give_no_growth": {"left_on_each_nm2": {"C*": 3.8, "CH*": 0.19}}}, "rev-vdW-DF2, if every adsorbate crowds every other": {"50 to 250 °C": "no growth of Ir", "275 to 425 °C": "no growth of Ir, with solid IrF3 favoured", "450 to 475 °C": "no growth of Ir", "500 to 600 °C": "no growth of Ir, with solid C favoured", "625 °C": "etching, with solid C favoured", "650 °C": "self-limited growth, with solid C favoured"}, "rev-vdW-DF2, if a metal atom can join or leave the film with one halogen, as at a kink": {"50 to 75 °C": "no growth of Ir, with solid C favoured", "100 °C": "self-limited growth, with solid C favoured", "125 °C": "no growth of Ir, with solid C favoured", "150 to 200 °C": "self-limited growth, with solid C favoured", "225 °C": "etching, with solid C favoured", "250 °C": "self-limited growth, with solid C favoured", "275 to 650 °C": "etching, with solid C favoured"}}, "one_simulated_cycle": {"about": "Cycle 3 of rev-vdW-DF2's simulation at 575 °C, on each nm². Only the largest amounts are given.", "doses": [{"dose": "IrF6", "gases_given_off_less_taken_up": {"IrF6(g)": -5.7, "IrF4(g)": 3.4, "IrF5(g)": 2.1, "F(g)": 0.1}, "left_after_its_purge": {"F*": 10, "C2*": 3.1}}, {"dose": "Zn(C2H5)2", "gases_given_off_less_taken_up": {"H2(g)": 12000000, "C2H4(g)": 8200000, "Zn(C2H5)2(g)": -8100000, "Zn(g)": 8100000, "C2H2(g)": 6200000, "C2H6(g)": 1800000, "CH4(g)": 220}, "left_after_its_purge": {"C*": 3.9, "C2*": 1.1}}]}, "simulated_window_up_to_400_°C": {"rev-vdW-DF2": "none", "r²SCAN+rVV10": "none", "optB88-vdW": "none", "RPBE": "none", "agreement": "No functional has one.", "rev-vdW-DF2, if every adsorbate crowds every other": "none", "rev-vdW-DF2, if a metal atom can join or leave the film with one halogen, as at a kink": "none"}}